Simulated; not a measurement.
{"formula": "NiVTe2", "space_group": "Pmna", "property": "magnetocrystalline anisotropy and orbital moments", "method": {"name": "r²SCAN with spin–orbit coupling, in the projected form, by second variation, summed by tetrahedra, without the spins' canting", "program": "dft", "known_error": "On 20 ferromagnetic metals in our tests, given their measured structures and orders, it had the measured easy direction for 16 and the anisotropy constant within a factor of two for 10, but another order can reverse its sign. r²SCAN has no unique form for spins that can tilt. On 60 random magnets with small cells, in the DFT code but with smearing, older PAW data and coarser k-meshes, the spin–orbit part in its multicollinear form, which we trust less, differed from the projected form's by a median of 21%, and had the other sign for 6."}, "notes": ["The anisotropy is for 0 K, and includes the dipolar energy. We haven't tested the orbital moments against measurements.", "The remaining notes are on the crystal's structure and ground state.", "r²SCAN+rVV10 can give a metal moments that are too large, or that the real one lacks, and can choose the wrong order."], "caution": "The crystal's structure or ground state is in some doubt; see the notes after the results.", "structure": {"cell": {"a": 7.852, "b": 7.274, "c": 6.132}, "sites": [["Ni", "4h", 0, 0.1204, 0.151], ["V", "4e", 0.2871, 0, 0], ["Te", "4g", 0.25, 0.3144, 0.25], ["Te", "4h", 0, 0.2117, 0.7521]], "relaxed_in": "r²SCAN+rVV10", "starting_structure": "a calculated one, made by putting other elements into a structure from the Materials Project or the Crystallography Open Database and relaxing it with the learned potential PET-OMat"}, "values": {"anisotropy_constant_MJ_per_m3": 1.37, "anisotropy_energy_meV_per_magnetic_atom": 0.75, "easy_axis": "b", "hard_axis": "c", "direction_is_clear_of_the_k_point_error": true, "orbital_moments_μB": {"spins along b": {"V": -0.022}, "spins along a": {"V": -0.004}}}, "ground_state": {"method": "r²SCAN+rVV10", "program": "dft", "energy_above_hull_meV_per_atom": 13, "magnetic_order": "antiferromagnetic"}, "notes_on_the_results": {"notes": ["In the calculated order, spins are opposed in all of the V–V pairs at 3.12 Å and in all at 3.34 Å. The real crystal's pattern can be another.", "Spin–orbit coupling is added to the collinear state by second variation. In r²SCAN the spin moments within atomic spheres are V ±1.74 μB.", "The easiest direction is b. Spins along a cost 0.75 meV per magnetic atom more, and along c, the hardest, 0.79. The barrier between the first two is K = 1.37 MJ/m³, to within about 0.03 from the k-points and how they are summed.", "In meV per magnetic atom, the energy along a less that along b is made of +0.71 from spin–orbit coupling in second variation with smearing, +0.03 from removing the smearing and +0.01 from the dipolar fields between the atoms (without a sample's shape). Half the change in each element's spin–orbit energy is Ni +0.01, V +0.18, Te +0.52. That splits what two elements cause together equally between them, and would add up to the first part if second order were exact.", "Orbital moments are means over a site's atoms, projected on orthogonalised (Löwdin) atomic orbitals, in second variation, and positive where parallel to the atom's spin.", "The dipolar part is summed over the spin density of the run without spin–orbit coupling. It leaves out each atom's field on itself, taking an atom to be all the points that lie nearest to it.", "In its projected form, r²SCAN sees the spin density only along the direction that is being tested, so a tilt of the spins away from that direction has no exchange field. Symmetry lets the spins cant when they lie along some of these directions. The projected form leaves out the energy of that canting, which can exceed the whole anisotropy, and reverse its sign.", "The finest k-mesh has 2,916 points. The directions' energies are summed on it by tetrahedra, which have no smearing but converge more slowly with the k-mesh. The density, the spin and orbital moments and the elements' shares have a Gaussian smearing of 0.1 eV. The PAW data and the cutoff, of 528 eV, are the defaults of the DFT code.", "The remaining notes are on the crystal's structure and ground state.", "A non-collinear magnetic order, of which none was calculated, is likely to be lower.", "Against the structure on which the magnetic orders were first compared, the lowest one's relaxation strains the crystal by up to 1.3% and shifts atoms by up to 0.08 Å."]}, "run_times": {"this_property": ["r²SCAN single point (16 atoms, 108 k-points, spin-polarised): 84 s on 8 vCPUs (Intel Xeon).", "NumPy and SciPy, dipolar sum over the spin density: 11 s on 8 vCPUs (Intel Xeon).", "r²SCAN single point with force-theorem magnetic anisotropy, continued from the converged state, 2 runs (16 atoms, 108 k-points, spin-polarised): 11 min (864-point k-mesh for the non-self-consistent bands) and 24 min (2,916-point k-mesh for the non-self-consistent bands) on 8 vCPUs (Intel Xeon).", "Together these used 4.9 vCPU-hours."]}}